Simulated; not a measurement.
{"formula": "Sc(OH)3", "space_group": "R-3", "property": "orbital make-up of the electronic states", "method": {"name": "r²SCAN, with Löwdin's projections of the states", "program": "our DFT code", "known_error": "In our tests on 61 crystals, our DFT code and VASP agreed within 0.05 eV on a centre and 1 point on a share nine times in ten, but another choice of orbitals often changes a share by 10 to 60% of itself, and typically moves a centre by 0.1 eV, or by 0.3 for an early metal's d and 0.7 for a metal's p."}, "notes": ["Our DFT code projects the states on free atoms' orbitals, made orthogonal by Löwdin's method, and our own script averages over energy, so counts and shares are approximate.", "A shell's centre is the mean energy of the middle 80% of its filled states, over all its element's atoms, and its marks are the means around their 10% and 90% points. Its count includes its share of the bonds, so a formally empty shell has one too.", "What a shell has below the lowest energy that is counted, as in the 2s bands of N, O and F, is left out, so its count can be short.", "Energies are from the valence-band top, and states are counted down to −12 eV. A shell may have gaps between its marks, so its centre is a mean and needn't be a level. Weight in a distant band can pull a mark far out, and the centre too.", "The shares of the highest filled and the lowest empty state are means over any states that are degenerate with them. Those within 0.3 eV can differ, since a flatter band nearby can outweigh that state.", "The rest of the states lies in shells that aren't named, such as most elements' outer s, or in no orbital, as between the atoms. Most metals' empty p shells aren't projected on, so their neighbours' counts and shares take in part of that weight.", "The d shell of Sc is wide enough to take in part of the neighbours' states, so its weight in the filled states can be too high.", "The remaining notes are on the crystal's structure and ground state.", "The gap in r²SCAN is typically 20 to 30% too narrow, by our tests."], "values": {"filled_shells": {"Sc 3d": {"electrons_per_atom": 1.1, "centre_eV": -2.22, "lower_mark_eV": -5.1, "upper_mark_eV": -0.7}, "O 2p": {"electrons_per_atom": 5.0, "centre_eV": -2.04, "lower_mark_eV": -4.9, "upper_mark_eV": -0.3}, "H 1s": {"electrons_per_atom": 0.3, "centre_eV": -4.74, "lower_mark_eV": -5.5, "upper_mark_eV": -3.9}}, "shares_within_0.3_eV_of_the_valence_band_top_percent": {"O 2p": 97, "Sc 3d": 2, "the rest": 1}, "shares_within_0.3_eV_of_the_conduction_band_bottom_percent": {"Sc 3d": 94, "O 2p": 3, "H 1s": 2, "the rest": 1}, "shares_of_the_highest_filled_state_percent": {"O 2p": 98, "Sc 3d": 1, "the rest": 1}, "shares_of_the_lowest_empty_state_percent": {"Sc 3d": 95, "O 2p": 3, "H 1s": 1, "the rest": 1}}, "structure": {"cell": {"a": 11.159, "c": 6.752}, "sites": [["Sc", "3a", 0, 0, 0], ["Sc", "9e", 0.5, 0, 0], ["O", "18f", 0.0106, 0.161, 0.1797], ["O", "18f", 0.0508, 0.2744, 0.5979], ["H", "18f", 0.0242, 0.6005, 0.6515], ["H", "18f", 0.0723, 0.8829, 0.735]], "relaxed_in": "r²SCAN", "starting_structure": "a calculated one from the Materials Project"}, "ground_state": {"method": "r²SCAN", "program": "our DFT code", "energy_above_hull_meV_per_atom": 0, "magnetic_order": "none"}, "run_times": {"this_property": ["Our DFT code, r²SCAN single point with density of states (28 atoms, 5×5×5 k-mesh, 10×10×10 k-mesh for the density of states): 30 s on 16 vCPUs (Intel Xeon)."]}}